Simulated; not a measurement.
{"formula": "Li2Cu2UTe4", "space_group": "C2/m", "property": "band gap", "method": {"name": "HSE06, without phonons or spin–orbit coupling", "program": "dft", "known_error": "We have no test on such magnets, and in our tests on four magnetic dioxides of actinides HSE06 missed the measured gap by 0.3 eV on average."}, "notes": ["Whether the gap is direct is judged in the zone of the magnetic cell, which is 4 times as large as the crystal's primitive cell and folds its bands.", "HSE06 with spin–orbit coupling isn't set up here for magnets.", "Spin–orbit coupling, which is left out, splits a partly filled f shell, and may change this gap markedly.", "The remaining notes are on the crystal's structure and ground state.", "A partly filled 5f shell has several states in r²SCAN, and a calculation can end in one that is up to 0.1 eV per atom above the lowest, with another gap and another ranking of the magnetic orders. In our tests, r²SCAN's volumes for metals with moments on uranium ran from 4% too small to 7% too large.", "DFT can miss strong correlation in the 5f bands of uranium, so the real states at the Fermi level may be quite different.", "r²SCAN+rVV10 can give a metal moments that are too large, or that the real one lacks, and can choose the wrong order."], "caution": "The crystal's structure or ground state is in some doubt; see the notes after the results.", "values": {"band_gap_eV": 0.86, "gap_type": "direct", "least_direct_gap_eV": 0.86, "band_gap_with_spin_orbit_eV": null}, "structure": {"cell": {"a": 15.408, "b": 4.15, "c": 8.253, "beta": 120.25}, "sites": [["Li", "4i", 0.1225, 0, 0.6846], ["Cu", "4i", 0.3138, 0, 0.009], ["U", "2a", 0, 0, 0], ["Te", "4i", 0.2285, 0, 0.2217], ["Te", "4i", 0.4958, 0, 0.7261]], "relaxed_in": "r²SCAN+rVV10", "starting_structure": "a calculated one from the Alexandria database"}, "ground_state": {"method": "r²SCAN+rVV10", "program": "dft", "energy_above_hull_meV_per_atom": 48, "band_gap_eV": 0.0, "band_gap_with_spin_orbit_eV": 0.0, "magnetic_order": "antiferromagnetic", "kind_of_order_is_decided_in_this_method": false}, "notes_on_the_results": {"notes": ["The structure was relaxed as a metal's, since r²SCAN+rVV10 leaves it no gap.", "The remaining notes are on the crystal's structure and ground state.", "The ground state's moments on uranium are the spins alone, without the orbital moments that spin–orbit coupling brings. The real moments on uranium, and their order, may be quite different, and in many such metals they vanish.", "The magnetic order is undecided, since the lowest states are too close to rank with confidence."]}, "run_times": {"this_property": ["HSE06 single point with band energies, 3 runs (36 atoms, 10 k-points, spin-polarised): from 99 min to 3.0 h (both of those: bands at 3 k-points) on 32 vCPUs (Intel Xeon), summing to 6.4 h.", "PBEsol+U single point, 2 runs (36 atoms, 5 k-points, spin-polarised): 1.8 to 4.8 min each on 4 vCPUs (Intel Xeon).", "PBEsol+U search for the lowest filling of the orbitals (36 atoms, 5 k-points, spin-polarised, light settings): 3.0 min on 4 vCPUs (Intel Xeon).", "Together these used 204 vCPU-hours."]}}